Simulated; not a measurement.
{"series": "Mn on Ga's site in different crystals, at a charge of +1, as a scatterer of heat", "what_changes": "the host, in order of its own conductivity", "about": "These values are gathered from the members' own records, and the series may have further members that aren't given here. A pair of members is compared in the methods that have both. The methods disagree on it if two put it in opposite orders, each by more than any stated margin, and it's otherwise too close to tell if one is within that margin. Signs are counted likewise. A percentage is null where the mean size is within the margin. Agreement between methods doesn't show that they're right.", "quantities": [{"quantity": "the thermal resistivity that 1e20 defects per cm³ add at 300 K, in m K/kW", "methods_and_checks": ["Each value is from VASP's force constants in that method, our T-matrix for one defect, and phono3py's Boltzmann equation, with our own sum over the three lowest branches. HSE06 and PBEsol take part of their force constants from r²SCAN, so the three aren't independent. Scattering by free carriers is left out, and for dopants that give them the measured added resistivity is typically four times r²SCAN's. For other impurities r²SCAN's is typically off by a factor of 1.6, either way. Both missed our pass mark of 1.5. Defects nearly always lower the conductivity, so the tally of signs says little here."], "members": [{"member": "α-Ga2O3", "r²SCAN": 2.21, "HSE06": 2.53, "PBEsol": 2.52}, {"member": "β-Ga2O3", "note": "It's at 4i (0.3412, 0, 0.1853).", "r²SCAN": 2.57, "HSE06": 2.72, "PBEsol": 2.84}], "agreement": {"all methods": {"on_each_member's_sign": {"agree": 2, "disagree": 0}, "on_each_pair's_order": {"agree": 1, "disagree": 0}}, "HSE06 against r²SCAN": {"on_each_member's_sign": {"agree": 2, "disagree": 0}, "on_each_pair's_order": {"agree": 1, "disagree": 0}, "mean_difference": 0.235, "mean_absolute_difference_as_percent_of_the_mean_size": 9.8, "mean_absolute_difference_in_changes_between_members_as_percent_of_their_mean_size": 47.2}, "PBEsol against r²SCAN": {"on_each_member's_sign": {"agree": 2, "disagree": 0}, "on_each_pair's_order": {"agree": 1, "disagree": 0}, "mean_difference": 0.29, "mean_absolute_difference_as_percent_of_the_mean_size": 12.1, "mean_absolute_difference_in_changes_between_members_as_percent_of_their_mean_size": 11.1}}}, {"quantity": "the fall in the conductivity, as a mean over directions, at 300 K with 1e20 defects per cm³, in per cent", "methods_and_checks": ["Each value is from VASP's force constants in that method, our T-matrix for one defect, and phono3py's Boltzmann equation, with our own sum over the three lowest branches. HSE06 and PBEsol take part of their force constants from r²SCAN, so the three aren't independent. Scattering by free carriers is left out, and for dopants that give them the measured added resistivity is typically four times r²SCAN's. For other impurities r²SCAN's is typically off by a factor of 1.6, either way. Both missed our pass mark of 1.5. Defects nearly always lower the conductivity, so the tally of signs says little here."], "members": [{"member": "α-Ga2O3", "r²SCAN": 3.4, "HSE06": 3.6, "PBEsol": 3.7}, {"member": "β-Ga2O3", "note": "It's at 4i (0.3412, 0, 0.1853).", "r²SCAN": 4.7, "HSE06": 4.3, "PBEsol": 4.7}], "agreement": {"margin": 1.0, "all methods": {"on_each_member's_sign": {"agree": 2, "disagree": 0}, "on_each_pair's_order": {"agree": 0, "disagree": 0, "too_close_to_tell": 1}}, "HSE06 against r²SCAN": {"on_each_member's_sign": {"agree": 2, "disagree": 0}, "on_each_pair's_order": {"agree": 0, "disagree": 0, "too_close_to_tell": 1}, "mean_difference": -0.1, "mean_absolute_difference_as_percent_of_the_mean_size": 7.4, "mean_absolute_difference_in_changes_between_members_as_percent_of_their_mean_size": 46.2}, "PBEsol against r²SCAN": {"on_each_member's_sign": {"agree": 2, "disagree": 0}, "on_each_pair's_order": {"agree": 0, "disagree": 0, "too_close_to_tell": 1}, "mean_difference": 0.15, "mean_absolute_difference_as_percent_of_the_mean_size": 3.7, "mean_absolute_difference_in_changes_between_members_as_percent_of_their_mean_size": 23.1}}}, {"quantity": "the guest's mean stiffness against being moved alone, as a change in per cent from that of the atom that it replaces", "methods_and_checks": ["Each value is from VASP's force constants in that method, our T-matrix for one defect, and phono3py's Boltzmann equation, with our own sum over the three lowest branches. HSE06 and PBEsol take part of their force constants from r²SCAN, so the three aren't independent. Scattering by free carriers is left out, and for dopants that give them the measured added resistivity is typically four times r²SCAN's. For other impurities r²SCAN's is typically off by a factor of 1.6, either way. Both missed our pass mark of 1.5."], "members": [{"member": "α-Ga2O3", "r²SCAN": 58.0, "HSE06": 66.0, "PBEsol": 62.0}, {"member": "β-Ga2O3", "note": "It's at 4i (0.3412, 0, 0.1853).", "r²SCAN": 59.0, "HSE06": 69.0, "PBEsol": 64.0}], "agreement": {"margin": 2.0, "all methods": {"on_each_member's_sign": {"agree": 2, "disagree": 0}, "on_each_pair's_order": {"agree": 0, "disagree": 0, "too_close_to_tell": 1}}, "HSE06 against r²SCAN": {"on_each_member's_sign": {"agree": 2, "disagree": 0}, "on_each_pair's_order": {"agree": 0, "disagree": 0, "too_close_to_tell": 1}, "mean_difference": 9.0, "mean_absolute_difference_as_percent_of_the_mean_size": 15.4, "mean_absolute_difference_in_changes_between_members_as_percent_of_their_mean_size": null}, "PBEsol against r²SCAN": {"on_each_member's_sign": {"agree": 2, "disagree": 0}, "on_each_pair's_order": {"agree": 0, "disagree": 0, "too_close_to_tell": 1}, "mean_difference": 4.5, "mean_absolute_difference_as_percent_of_the_mean_size": 7.7, "mean_absolute_difference_in_changes_between_members_as_percent_of_their_mean_size": null}}}]}